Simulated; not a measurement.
{"series": "Core levels of the products of the adsorption of TiI4 on Ru(0001)", "what_changes": "how the surface is ended", "about": "These values are gathered from the members' own records, and the series may have further members that aren't given here. A pair of members is compared in the methods that have both. The methods disagree on it if two put it in opposite orders, each by more than any stated margin, and it's otherwise too close to tell if one is within that margin. Signs are counted likewise. A percentage is null where the mean size is within the margin. Agreement between methods doesn't show that they're right.", "quantities": [{"quantity": "Ti 2p3/2 binding energy from the Fermi level, in eV", "methods_and_checks": ["Plane-wave PAW DFT in VASP 6.6.1, as the difference of total energies with and without a core hole, corrected on a surface for the hole's periodic images. Each functional takes the same structure, which r²SCAN+rVV10 in our DFT code relaxed, mostly from a learned potential's proposal. Each element's binding energies are tied to one measured line, so the functionals' agreement on their size shows little, and it's their changes between members that test them. The runs have a frozen core, and on our test molecules r²SCAN's 2p shifts of Al, Si, P and S were on average 6 to 7% larger than all-electron PySCF's, by up to 0.6 eV, and some metals' were off by as large a share or more. A small shift whose initial- and final-state parts nearly cancel can be off by a larger one. A member with unlike atoms of an element gives the sort that its note names. Unless the quantity names an element, that atom can be of another element from one member to the next, as the one that binds comes first. Outside metals each face has its own zero, its vacuum level, so a change of binding energy between faces includes that of their potentials, and spectra wouldn't show it as it stands. Members can differ in their site and coverage, and their own records have the known errors."], "members": [{"member": "bare Ru(0001)", "note": "The runs have no spin, and for such a Ti cases with and without spin compare poorly."}, {"member": "Ru(0001), with a quarter layer of O in hcp hollows (2×2)", "note": "The runs have no spin, and for such a Ti cases with and without spin compare poorly.", "RPBE": 454.74, "PBEsol": 454.7}]}, {"quantity": "shift from free TiI4's Ti bonded to 4 I, in eV", "methods_and_checks": ["Plane-wave PAW DFT in VASP 6.6.1, as the difference of total energies with and without a core hole, corrected on a surface for the hole's periodic images. Each functional takes the same structure, which r²SCAN+rVV10 in our DFT code relaxed, mostly from a learned potential's proposal. Each element's binding energies are tied to one measured line, so the functionals' agreement on their size shows little, and it's their changes between members that test them. The runs have a frozen core, and on our test molecules r²SCAN's 2p shifts of Al, Si, P and S were on average 6 to 7% larger than all-electron PySCF's, by up to 0.6 eV, and some metals' were off by as large a share or more. A small shift whose initial- and final-state parts nearly cancel can be off by a larger one. A member with unlike atoms of an element gives the sort that its note names. Unless the quantity names an element, that atom can be of another element from one member to the next, as the one that binds comes first. Outside metals each face has its own zero, its vacuum level, so a change of binding energy between faces includes that of their potentials, and spectra wouldn't show it as it stands. Members can differ in their site and coverage, and their own records have the known errors."], "members": [{"member": "bare Ru(0001)", "note": "The runs have no spin, and for such a Ti cases with and without spin compare poorly.", "RPBE": -3.8, "PBEsol": -3.54}, {"member": "Ru(0001), with a quarter layer of O in hcp hollows (2×2)", "note": "The runs have no spin, and for such a Ti cases with and without spin compare poorly.", "RPBE": -3.01, "PBEsol": -2.82}]}, {"quantity": "I 3d5/2 binding energy from the Fermi level, in eV", "methods_and_checks": ["Plane-wave PAW DFT in VASP 6.6.1, as the difference of total energies with and without a core hole, corrected on a surface for the hole's periodic images. Each functional takes the same structure, which r²SCAN+rVV10 in our DFT code relaxed, mostly from a learned potential's proposal. Each element's binding energies are tied to one measured line, so the functionals' agreement on their size shows little, and it's their changes between members that test them. The runs have a frozen core, and on our test molecules r²SCAN's 2p shifts of Al, Si, P and S were on average 6 to 7% larger than all-electron PySCF's, by up to 0.6 eV, and some metals' were off by as large a share or more. A small shift whose initial- and final-state parts nearly cancel can be off by a larger one. A member with unlike atoms of an element gives the sort that its note names. Unless the quantity names an element, that atom can be of another element from one member to the next, as the one that binds comes first. Outside metals each face has its own zero, its vacuum level, so a change of binding energy between faces includes that of their potentials, and spectra wouldn't show it as it stands. Members can differ in their site and coverage, and their own records have the known errors."], "members": [{"member": "bare Ru(0001)", "note": "3d5/2 of I, bonded to 3 Ru of the surface; its sort is unchecked against measurements", "r²SCAN": 620.02, "RPBE": 620.07, "PBEsol": 620.09}, {"member": "Ru(0001), with a quarter layer of O in hcp hollows (2×2)", "note": "3d5/2 of I, bonded to 3 Ru of the surface; its sort is unchecked against measurements", "r²SCAN": 619.66, "RPBE": 619.76, "PBEsol": 619.79}], "agreement": {"margin": 0.1, "all methods": {"on_each_member's_sign": {"agree": 2, "disagree": 0}, "on_each_pair's_order": {"agree": 1, "disagree": 0}}, "RPBE against r²SCAN": {"on_each_member's_sign": {"agree": 2, "disagree": 0}, "on_each_pair's_order": {"agree": 1, "disagree": 0}, "mean_difference": 0.075, "mean_absolute_difference_as_percent_of_the_mean_size": 0.0, "mean_absolute_difference_in_changes_between_members_as_percent_of_their_mean_size": 13.9}, "PBEsol against r²SCAN": {"on_each_member's_sign": {"agree": 2, "disagree": 0}, "on_each_pair's_order": {"agree": 1, "disagree": 0}, "mean_difference": 0.1, "mean_absolute_difference_as_percent_of_the_mean_size": 0.0, "mean_absolute_difference_in_changes_between_members_as_percent_of_their_mean_size": 16.7}}}, {"quantity": "shift from free TiI4's I bonded to Ti, in eV", "methods_and_checks": ["Plane-wave PAW DFT in VASP 6.6.1, as the difference of total energies with and without a core hole, corrected on a surface for the hole's periodic images. Each functional takes the same structure, which r²SCAN+rVV10 in our DFT code relaxed, mostly from a learned potential's proposal. Each element's binding energies are tied to one measured line, so the functionals' agreement on their size shows little, and it's their changes between members that test them. The runs have a frozen core, and on our test molecules r²SCAN's 2p shifts of Al, Si, P and S were on average 6 to 7% larger than all-electron PySCF's, by up to 0.6 eV, and some metals' were off by as large a share or more. A small shift whose initial- and final-state parts nearly cancel can be off by a larger one. A member with unlike atoms of an element gives the sort that its note names. Unless the quantity names an element, that atom can be of another element from one member to the next, as the one that binds comes first. Outside metals each face has its own zero, its vacuum level, so a change of binding energy between faces includes that of their potentials, and spectra wouldn't show it as it stands. Members can differ in their site and coverage, and their own records have the known errors."], "members": [{"member": "bare Ru(0001)", "note": "", "r²SCAN": -1.08, "RPBE": -1.14, "PBEsol": -0.91}, {"member": "Ru(0001), with a quarter layer of O in hcp hollows (2×2)", "note": "", "r²SCAN": -1.28, "RPBE": -1.3, "PBEsol": -1.08}], "agreement": {"margin": 0.1, "all methods": {"on_each_member's_sign": {"agree": 2, "disagree": 0}, "on_each_pair's_order": {"agree": 1, "disagree": 0}}, "RPBE against r²SCAN": {"on_each_member's_sign": {"agree": 2, "disagree": 0}, "on_each_pair's_order": {"agree": 1, "disagree": 0}, "mean_difference": -0.04, "mean_absolute_difference_as_percent_of_the_mean_size": 3.4, "mean_absolute_difference_in_changes_between_members_as_percent_of_their_mean_size": 20.0}, "PBEsol against r²SCAN": {"on_each_member's_sign": {"agree": 2, "disagree": 0}, "on_each_pair's_order": {"agree": 1, "disagree": 0}, "mean_difference": 0.185, "mean_absolute_difference_as_percent_of_the_mean_size": 15.7, "mean_absolute_difference_in_changes_between_members_as_percent_of_their_mean_size": 15.0}}}, {"quantity": "shift from the substrate's own line, of a surface atom that the species has changed, in eV", "methods_and_checks": ["Plane-wave PAW DFT in VASP 6.6.1, as the difference of total energies with and without a core hole, corrected on a surface for the hole's periodic images. Each functional takes the same structure, which r²SCAN+rVV10 in our DFT code relaxed, mostly from a learned potential's proposal. Each element's binding energies are tied to one measured line, so the functionals' agreement on their size shows little, and it's their changes between members that test them. The runs have a frozen core, and on our test molecules r²SCAN's 2p shifts of Al, Si, P and S were on average 6 to 7% larger than all-electron PySCF's, by up to 0.6 eV, and some metals' were off by as large a share or more. A small shift whose initial- and final-state parts nearly cancel can be off by a larger one. A member with unlike atoms of an element gives the sort that its note names. Unless the quantity names an element, that atom can be of another element from one member to the next, as the one that binds comes first. Outside metals each face has its own zero, its vacuum level, so a change of binding energy between faces includes that of their potentials, and spectra wouldn't show it as it stands. Members can differ in their site and coverage, and their own records have the known errors."], "members": [{"member": "bare Ru(0001)", "note": "3d5/2 of surface Ru bonded to 9 Ru, and to Ti and I of the species; its sort is unchecked against measurements", "r²SCAN": -0.3, "RPBE": -0.29, "PBEsol": -0.28}, {"member": "Ru(0001), with a quarter layer of O in hcp hollows (2×2)", "note": "3d5/2 of surface Ru bonded to O and 9 Ru, and to Ti of the species; its sort is unchecked against measurements", "r²SCAN": -0.11, "RPBE": -0.1, "PBEsol": -0.1}], "agreement": {"margin": 0.1, "all methods": {"on_each_member's_sign": {"agree": 1, "disagree": 0, "too_close_to_tell": 1}, "on_each_pair's_order": {"agree": 1, "disagree": 0}}, "RPBE against r²SCAN": {"on_each_member's_sign": {"agree": 1, "disagree": 0, "too_close_to_tell": 1}, "on_each_pair's_order": {"agree": 1, "disagree": 0}, "mean_difference": 0.01, "mean_absolute_difference_as_percent_of_the_mean_size": 4.9, "mean_absolute_difference_in_changes_between_members_as_percent_of_their_mean_size": 0.0}, "PBEsol against r²SCAN": {"on_each_member's_sign": {"agree": 1, "disagree": 0, "too_close_to_tell": 1}, "on_each_pair's_order": {"agree": 1, "disagree": 0}, "mean_difference": 0.015, "mean_absolute_difference_as_percent_of_the_mean_size": 7.3, "mean_absolute_difference_in_changes_between_members_as_percent_of_their_mean_size": 5.3}}}]}